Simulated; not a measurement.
{"formula": "Ca2SbAt", "space_group": "R-3m", "property": "Mössbauer parameters", "of": {"nucleus": "121Sb"}, "method": {"name": "r²SCAN+rVV10", "program": "dft", "known_error": "In our tests its isomer shifts missed 16 measured ones by 0.5 mm/s on average, and its quadrupole couplings missed 83 measured ones of various elements, three of them Sb's, by 10% in the median."}, "notes": ["The parameters are for atoms at rest. Velocities are for the γ ray of 37.13 keV. The coupling is eQVzz, for the ground level's tabulated quadrupole moment Q of −543 mb (Stone, IAEA, INDC(NDS)-0833, 2021).", "The isomer shift is against InSb, from the density at the nucleus by a straight line that is fitted to the measured shifts of 16 sites. In our tests that line put InSb itself at +0.47 mm/s, and not at zero. How well it ranks similar crystals hasn't been tested.", "Spin–orbit coupling is left out, which can move the gradients at and beside Sb and At. In our tests it moved some heavy elements' by next to nothing, and Bi's in Bi₂Se₃ by over half.", "The remaining notes are on the crystal's structure and ground state.", "Nearly all the compounds of At from which the hull is built are copies of like elements' compounds, so a missing competing phase is likelier than usual.", "Spin–orbit coupling, left out unless a result names it, is strong in At. In our r²SCAN tests it raised four astatides' formation energies by 0.2 eV per At atom, lowered KAtF₄'s by as much, and narrowed the astatides' gaps by up to 0.9 eV.", "The gap in r²SCAN+rVV10 is typically 20 to 30% too narrow, by our tests.", "With spin–orbit coupling a gap in r²SCAN+rVV10 is usually too narrow, so it needn't be nearer the real one than the gap without."], "values": {"sites": {"Sb": {"isomer_shift_mm_per_s": 1.64, "quadrupole_coupling_mm_per_s": -1.97, "Vzz_1e21_V_per_m2": 4.49, "asymmetry": 0, "Vzz_axis": "along c"}}}, "structure": {"cell": {"a": 4.635, "c": 22.824}, "sites": [["Ca", "6c", 0, 0, 0.2661], ["Sb", "3a", 0, 0, 0], ["At", "3b", 0, 0, 0.5]], "relaxed_in": "r²SCAN+rVV10", "starting_structure": "a guess, made by putting other elements into another crystal's structure, with its cell estimated from like compounds, by learned potentials and a fit to DFT's volumes"}, "ground_state": {"method": "r²SCAN+rVV10", "program": "dft", "energy_above_hull_meV_per_atom": 6, "magnetic_order": "none"}, "notes_on_the_results": {"notes": ["By Löwdin's projections, Sb's valence shell holds 1.57 s and 4.38 p electrons, of which the p orbital along the axis of Vzz holds 1.48 electrons, and the two across it 1.45 each on average. These counts move charge from anions to cations, so they compare only between sites with like neighbours, and to about 0.03 electron. In our tests an imbalance of under 0.2 electron followed the gradient poorly. In a few test crystals an s electron was worth about −19 mm/s of shift, and a p electron +1."]}, "run_times": {"this_property": ["r²SCAN+rVV10 single point with electric field gradients (4 atoms, 256 k-points): 10 s on 4 vCPUs (Intel Xeon).", "r²SCAN+rVV10 single point (4 atoms, 256 k-points): 13 s on 4 vCPUs (Intel Xeon).", "Together these used 92 vCPU-seconds."]}}